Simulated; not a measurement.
{"formula": "Sr2In7Ga", "space_group": "P-4m2", "property": "Bader charges", "method": {"name": "r²SCAN, with Bader's analysis of the density", "program": "our DFT code", "known_error": "In our tests on over 100 crystals, our DFT code's and VASP's mean charges of an element differed by 0.01 e in the median, and by about 0.3 e at most, in perchlorates, where our DFT code's match a calculation with all the electrons."}, "notes": ["Sites are numbered by element in the order of the structure's list, and are given only where an element's atoms differ by 0.05 e or more.", "A Bader charge is not an oxidation state: in a salt it's usually smaller, and in an alloy it also counts how the atoms share the space.", "Our own script averages the atoms' charges, and gives any maximum of the density on a bond between two like atoms of a non-metal or metalloid to those atoms.", "Electrons between the atoms, as in an electride, count as an atom's unless the density has a maximum there."], "values": {"mean_charges_e": {"Sr": 1.42, "In": -0.35, "Ga": -0.37}, "charges_of_unlike_sites_e": {"In1": -0.22, "In2": -0.23, "In3": -0.25, "In4": -0.41, "In5": -0.48}, "mean_basin_volumes_Å3": {"Sr": 22.7, "In": 30.3, "Ga": 26.1}}, "structure": {"cell": {"a": 4.863, "c": 11.99}, "sites": [["Sr", "2g", 0, 0.5, 0.2581], ["In", "1a", 0, 0, 0], ["In", "1b", 0.5, 0.5, 0], ["In", "1c", 0.5, 0.5, 0.5], ["In", "2g", 0, 0.5, 0.6281], ["In", "2g", 0, 0.5, 0.8607], ["Ga", "1d", 0, 0, 0.5]], "relaxed_in": "r²SCAN", "starting_structure": "a calculated one from the Alexandria database"}, "ground_state": {"method": "r²SCAN", "program": "our DFT code", "energy_above_hull_meV_per_atom": 21, "magnetic_order": "none"}, "run_times": {"this_property": ["Our DFT code, r²SCAN single point with Bader charges (10 atoms, 294 k-points): 39 s on 4 vCPUs (AMD EPYC)."]}}